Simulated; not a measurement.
{"formula": "RbTlOsF6", "space_group": "P312", "property": "band gap", "method": {"name": "HSE06, without phonons or spin–orbit coupling", "program": "dft", "known_error": "In our one test on a magnet of a 4d or 5d metal HSE06's gap was about 2 eV wider than the measured one, and in 44 magnetic insulators of 3d metals it missed by 0.7 eV on average."}, "notes": ["Whether the gap is direct is judged in the zone of the magnetic cell, which is twice as large as the crystal's primitive cell and folds its bands.", "Spin–orbit coupling, which is left out, may change this gap.", "The remaining notes are on the crystal's structure and ground state.", "The magnetic orders were compared without spin–orbit coupling, which is strong on Os, and can change which is lowest.", "r²SCAN can choose the wrong magnetic order, or give one to a crystal that really has none."], "caution": "The crystal's structure or ground state is in some doubt; see the notes after the results.", "structure": {"cell": {"a": 6.493, "c": 5.103}, "sites": [["Rb", "1a", 0, 0, 0], ["Tl", "1d", "1/3", "2/3", 0.5], ["Os", "1f", "2/3", "1/3", 0.5], ["F", "6l", 0.4131, 0.0846, 0.7114]], "relaxed_in": "r²SCAN", "starting_structure": "a calculated one from the Alexandria database"}, "values": {"band_gap_eV": 2.24, "gap_type": "direct", "least_direct_gap_eV": 2.24, "band_gap_with_spin_orbit_eV": null}, "ground_state": {"method": "r²SCAN", "program": "dft", "energy_above_hull_meV_per_atom": 78, "band_gap_eV": 0.72, "band_gap_with_spin_orbit_eV": 0.64, "magnetic_order": "antiferromagnetic", "kind_of_order_is_decided_in_this_method": false}, "notes_on_the_results": {"notes": ["HSE06 with spin–orbit coupling isn't set up here for magnets. The change that the coupling makes in r²SCAN would leave a gap of 2.16 eV, but what it does to this partly filled shell there needn't hold in HSE06.", "The remaining notes are on the crystal's structure and ground state.", "The magnetic order is undecided, since the lowest states are too close to rank with confidence.", "In its magnetic order, a distortion strains the crystal by up to 1.1% and shifts atoms by up to 0.07 Å, which is averaged out in the structure that is given."]}, "run_times": {"this_property": ["HSE06 single point with band energies (18 atoms, 18 k-points, bands at 6 k-points, spin-polarised): 43 s on 16 vCPUs (Intel Xeon)."]}}